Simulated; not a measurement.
{"title": "The resistivity that dilute Te adds to Ir", "method": "Plane-wave PAW DFT in our DFT code, at 570 eV with a Fermi–Dirac smearing of 0.1 eV. In a small cell of 64 sites, r²SCAN relaxed each defect from one or more shaken starts with no symmetry, and the lowest end was searched for lower electronic and magnetic states in each functional but LAK, which is run without spin, and only where r²SCAN finds no moment. A moment that gains under 0.01 eV is dropped. That form, and up to two within 0.2 eV of it, were then relaxed with their symmetry held in a large cell of 216 sites at the crystal's own lattice, which chose between them. The resistivity is that of a lone defect in the infinite metal, to all orders in the large cell's self-consistent potential (on 4×4×4 k-points), and is averaged over its equivalent sites and orientations. One at.% is one defect for each 100 of the crystal's atoms. PBEsol, RPBE and LAK take the same structure, scaled to their own volume of the crystal. It's the cold, dilute limit, with no phonons, clusters or Kondo effect, and with no spin–orbit coupling unless that is named.", "our tests": "In our r²SCAN tests on about ten symmetric defects in six good metals, a denser mesh or a smearing of 0.04 eV changed the resistivity by at most 2%, and a cell of half the size by at most 4% (or 5% for one very weak scatterer). On 28 impurities' places, about twice as many fresh starts of the same kinds found nothing lower by more than about 0.01 eV, but other kinds of start often did. The functionals' spread is no bound on the error. Where H, B, C, N, O, F, P, S, Cl or Ar stands for a host atom, it was also searched from farther off that site. That found a lower form or pair at about one site in five, as their records say. Other guests had that search only in a few roomy hosts. About 600 of the searched sites also had a wider search in VASP, which led to a still lower form or pair at about 4% of them, so some of the rest probably have one too.", "lab check": "This method passed its lab check on elemental metals. The main method differed from the measured residual resistivities of 67 solutes and vacancies, in 12 elemental metals, by 30% on average, where our limit for passing is 35%. The 6 vacancies were off by a factor of 1.6 on average (5 too high), and the 12 solutes in cobalt by a factor of 1.6 on average (11 too low). The worst was a magnetic solute, too low by a factor of 4.9 in r²SCAN, but within a quarter in three other functionals. The main method differed from 6 less certain values, among them Ru's only two, by a factor of 2.3 on average. We found no measurement for Rh, Ir or a compound.", "host": {"formula": "Ir", "structure": "fcc", "space group": "Fm-3m (225)", "a, b and c in r²SCAN, Å": [3.846, 3.846, 3.846]}, "defects": [{"defect": "Te on the Ir site", "the added resistivity in the dilute limit, in µΩ·cm per at.%, as a mean over directions": {"r²SCAN": 4.76, "PBEsol": 4.8, "RPBE": 4.96, "LAK": 4.81}, "the methods' range, as % of their mean": 4, "that resistivity from the small cell, in r²SCAN": {"relaxed": 4.77, "with the host's atoms left on their sites": 4.46, "relaxed, with spin–orbit coupling": 5.52}, "the relaxed defect, in r²SCAN": {"nearest atoms' distances from it, Å (and those of their sites in the perfect crystal)": ["12 Ir at 2.77 (2.72)"], "largest move of a host atom, Å": 0.05, "swelling of the crystal at a fixed number of sites, Å³, from the stress": 6.2, "Bader charge, e": 0.73}, "search": {"starts": 1}, "doubts": ["Some of these results are doubtful; see the notes after them."], "notes_on_the_results": {"doubts": ["Spin–orbit coupling, which these values lack, raises the small cell's by 16%."]}}], "series": ["The resistivity of Te in place of an atom in conductors for wiring", "The resistivity of foreign atoms on the Ir site of Ir"], "structures, in r²SCAN": {"crystal": {"primitive vectors, Å": [[0.0, 1.9228, 1.9228], [1.9228, 0.0, 1.9228], [1.9228, 1.9228, 0.0]], "atoms, Å": ["Ir 0 0 0"], "supercell, in primitive vectors": [[6, 0, 0], [0, 6, 0], [0, 0, 6]]}, "Te on the Ir site": {"place in the crystal, Å": [0.0, 0.0, 0.0], "nearest atoms, from there": ["Te 0 0 0", "Ir 1.955 1.955 0", "Ir -1.955 -1.955 0", "Ir 1.955 0 1.955", "Ir 0 -1.955 1.955", "Ir -1.955 0 -1.955", "Ir 0 1.955 -1.955", "Ir 0 1.955 1.955", "Ir -1.955 0 1.955", "Ir -1.955 1.955 0", "Ir 0 -1.955 -1.955", "Ir 1.955 0 -1.955", "Ir 1.955 -1.955 0", "Ir 0 0 3.844", "Ir 0 3.844 0", "Ir -3.844 0 0", "Ir 3.844 0 0", "Ir 0 -3.844 0", "Ir 0 0 -3.844"]}}, "run_times": ["r²SCAN relaxation of the perfect crystal in our DFT code (1 atoms): 4 s on 8 vCPUs (AMD EPYC).", "r²SCAN relaxations from several starts, without symmetry, in our DFT code (64 atoms): 2,006 s on 16 vCPUs (Intel Xeon).", "r²SCAN search for lower electronic states in our DFT code (64 atoms): 1,151 s on 16 vCPUs (AMD EPYC 9755).", "PBEsol stresses of the perfect crystal, for its volume, in our DFT code (1 atoms): 7 s on 8 vCPUs (AMD EPYC).", "PBEsol search for lower electronic states in our DFT code (64 atoms): 162 s on 16 vCPUs (AMD EPYC).", "RPBE stresses of the perfect crystal, for its volume, in our DFT code (1 atoms): 7 s on 8 vCPUs (AMD EPYC).", "RPBE search for lower electronic states in our DFT code (64 atoms): 214 s on 16 vCPUs (AMD EPYC).", "r²SCAN relaxation in our DFT code (216 atoms): 190 s on 16 vCPUs (Intel Xeon).", "r²SCAN residual resistivity in our DFT code, 3 runs (64 to 216 atoms): 55 to 698 s each on 16 vCPUs (AMD EPYC 9755, Intel Xeon, Intel Xeon 6975P-C).", "PBEsol residual resistivity in our DFT code (216 atoms): 390 s on 16 vCPUs (AMD EPYC).", "RPBE residual resistivity in our DFT code (216 atoms): 675 s on 16 vCPUs (Intel Xeon 6975P-C).", "LAK stresses of the perfect crystal, for its volume, in our DFT code (1 atoms): 8 s on 8 vCPUs (AMD EPYC).", "LAK residual resistivity in our DFT code (216 atoms): 448 s on 16 vCPUs (AMD EPYC).", "r²SCAN+SOC residual resistivity in our DFT code (64 atoms): 274 s on 16 vCPUs (AMD EPYC).", "r²SCAN single point on the perfect supercell in our DFT code, 2 runs (64 to 216 atoms): 8 to 52 s each on 16 vCPUs (AMD EPYC).", "PBEsol single point on the perfect supercell in our DFT code (216 atoms): 41 s on 16 vCPUs (AMD EPYC).", "RPBE single point on the perfect supercell in our DFT code (216 atoms): 55 s on 16 vCPUs (AMD EPYC).", "r²SCAN stresses of the perfect crystal, for its volume, in our DFT code (1 atoms): 6 s on 8 vCPUs (AMD EPYC)."]}